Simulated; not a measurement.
{"material": "P4/mbm Nb₃Si₂(110) on P4/mmm TiAlN₂(001) [rock salt (100)]", "family": "joints between two conductors", "design": {"substrate": "TiAlN2", "film": "Nb3Si2", "fit": 1}, "method": "One abrupt interface between two stoichiometric slabs in vacuum, at 0 K, with the film strained to the substrate. Indices are on the axes of each space group's standard setting. Each crystal was relaxed beforehand in r²SCAN+rVV10 in VASP. The learned potential PET-MAD ranked its faces and endings, and with D3 chose the arrangement, and but for magnetic metals and some other magnets set the film's thinning and inner displacements and each slab's far face, which DFT holds as they are. r²SCAN+rVV10 in our DFT code (PAW, 480 eV, dipole correction) relaxed up to 6 Å on each side of the interface, and the same atoms of each slab alone, for up to three pairs of endings. The values are those of the pair with the highest work of separation less the cost of its two cuts, which is the potential's less what the bare slabs gain in DFT.", "check_against_measurements": {"summary": "The works were compared with published values for 30 pairs. The 6 pairs of solid elements, whose values rest on estimated surface energies, were 0.27 J/m² off (root mean square), but the 24 of a metal on a carbide, nitride or boride, mostly measured as liquid drops and then raised by 28% (the median by which the solid metals' calculated surface energies exceed their liquids' measured surface tensions), were 1.3 J/m² too high on average, and their differences hardly beat predicting none (1.15 against 1.26 J/m²). The work functions of 41 faces, nearly all of elements, were 0.31 eV off, and 0.11 eV too low on average. Works between other compounds, and the distance, are unchecked. About a fifth of the library was added after this comparison: most of its magnets, ordered alloys and semimetals, every crystal of over 24 atoms, and those with Pr, Nd or a noble gas.", "properties": {"work of separation": {"bar": "missed, with an error in a change of 1.18 J/m², against a bar of 0.45 and 1.44 for predicting no change", "least_change_taken_as_resolved": "1.45 J/m²"}, "contact potential": {"bar": "missed, with an error in a change of 0.41 eV, against a bar of 0.30 and 0.82 for predicting no change", "least_change_taken_as_resolved": "0.45 eV"}}}, "warnings": ["Under this face, TiAlN₂'s ordered cell has planes with unlike shares of Al and Ti, where a random alloy's are alike. So its bare levels and the values belong to this ordering and ending, and needn't be the alloy's.", "TiAlN₂ is a small ordered cell, which stands for a crystal whose mixed atoms are usually disordered.", "Nothing tests how far the two crystals would react in time, or whether this interface could be grown. Other faces, endings or oxygen contents can give very different values."], "substrate": {"formula": "TiAlN2", "space_group": "P4/mmm", "lattice_lengths_A": [2.923, 2.923, 4.207], "face": "(001)", "cells_in_the_ending": 1, "outer_planes_before_relaxing": "TiN, AlN at 2.1 Å", "on_the_relaxed_bare_face": "each element's outermost atom lies at a depth of 0.0 Å for N, 0.1 Å for Ti and 2.1 Å for Al", "bare_work_function_eV": 1.69}, "film": {"formula": "Nb3Si2", "space_group": "P4/mbm", "lattice_lengths_A": [6.72, 6.72, 3.497], "face": "(110)", "cells_in_the_ending": 1, "outer_planes_before_relaxing": "Si, Nb at 0.4 Å, Nb₂ at 1.2 Å, Nb at 1.9 Å", "on_the_relaxed_bare_face": "each element's outermost atom lies at a depth of 0.0 Å for Si and 0.6 Å for Nb", "note": "The lattice lengths are the unstrained crystal's, and the bare levels the strained film's.", "bare_work_function_eV": 4.58}, "fit": "3 cells of Nb₃Si₂(110) on 12 of TiAlN₂(001), with [001] along [230], in 102.6 Å² and 234 atoms; the film is strained by +4.5% and −1.5% in the plane and −0.8% along its normal", "values": {"work_of_separation_J_per_m2": 2.94, "shortest_distance_across_A": 2.27, "contact_potential_eV": 2.89}, "standard_errors": {}, "definitions": {"work_of_separation_J_per_m2": "The energy to part the interface into two relaxed slabs, with the film still strained.", "shortest_distance_across_A": "The shortest distance between an atom of the substrate and one of the film.", "contact_potential_eV": "The film's work function less the substrate's, on the bare faces that join."}, "search": ["the learned potential PET-MAD, with D3's dispersion, relaxed 48 placings of 6 pairs of endings, and has a work of separation of 2.89 J/m² for this one", "TiAlN₂ ends, before relaxing and in one cell of its face, in TiN, AlN at 2.1 Å", "Nb₃Si₂ ends, before relaxing and in one cell of its face, in Si, Nb at 0.4 Å, Nb₂ at 1.2 Å, Nb at 1.9 Å", "TiAlN₂'s indices are on its ordered cell's axes, and its (001) is the (100) face of its parent rock salt"], "other_endings": ["in the same DFT with Nb₃Si₂ ending in Nb₂Si₂, Si at 1.2 Å, Nb at 1.6 Å, Nb₂ at 2.4 Å, which ranks 0.55 J/m² behind: contact potential +2.81 eV and work of separation 2.38 J/m², with a bare work function of 4.50 eV for Nb₃Si₂ and Nb–N nearest across (its joined cell's furthest atom, of Ti, moved 0.67 Å)", "in the same DFT with TiAlN₂ ending in AlN, TiN at 2.1 Å, which ranks 0.55 J/m² behind: contact potential +1.98 eV and work of separation 2.38 J/m², with a bare work function of 2.60 eV for TiAlN₂ and Nb–N nearest across (its joined cell's furthest atom, of Al, moved 0.92 Å)"], "bonding": "shortest distance across 2.27 Å (Nb–N, the film's atom first); contacts within 1.17 times their covalent radii and 0.7 Å of both atoms' shortest: Nb–N 6.8 per nm² at 2.27–2.68 Å, Si–Ti 5.9 per nm² at 2.39–2.75 Å, Nb–Ti 19.5 per nm² at 2.69–3.28 Å", "structure": {"cell_A": [[5.847, 8.77, 0.0], [-5.847, 8.77, 0.0], [0.0, 0.0, 38.4]], "symbols": "Al N Ti N Al N Ti N Al N Ti N Al N Ti N Al N Ti N Al N Ti N Al N Ti N Al N Ti N Al N Ti N Al N Ti N Al N Ti N Al N Ti N Al N Ti N Al N Ti N Al N Ti N Al N Ti N Al N Ti N Al N Ti N Al N Ti N Al N Ti N Al N Ti N Al N Ti N Al N Ti N Al N Ti N Al N Ti N Al N Ti N Al N Ti N Al N Ti N Al N Ti N Al N Ti N Al N Ti N Al N Ti N Al N Ti N Al N Ti N Al N Ti N Al N Ti N Nb Nb Si Si Si Nb Nb Nb Nb Si Nb Nb Si Si Si Nb Nb Nb Nb Si Nb Nb Si Si Si Nb Nb Nb Nb Si Nb Nb Si Si Si Nb Nb Nb Nb Si Nb Nb Si Si Si Nb Nb Nb Nb Si Nb Nb Si Si Si Nb Nb Nb Nb Si Nb Nb Si Si Si Nb Nb Nb Nb Si Nb Nb Si Si Si Nb Nb Nb Nb Si Nb Nb Si Si Si Nb Nb Nb Nb Si", "substrate_atoms": 144, "positions_from_the_learned_potential_A": [[-2.92, 5.85, 6.66], [-1.47, 7.31, 6.57], [-1.46, 7.31, 8.73], [-2.92, 5.85, 8.73], [-2.92, 5.85, 10.81], [-1.46, 7.31, 10.81], [-1.46, 7.32, 12.9], [-2.93, 5.85, 12.86], [-2.93, 5.86, 14.91], [-1.47, 7.34, 14.89], [-1.48, 7.29, 16.96], [-2.9, 5.88, 16.79], [-2.92, 8.77, 6.66], [-1.47, 10.23, 6.57], [-1.46, 10.23, 8.73], [-2.92, 8.77, 8.73], [-2.92, 8.77, 10.81], [-1.46, 10.23, 10.81], [-1.48, 10.24, 12.91], [-2.93, 8.78, 12.87], [-2.93, 8.82, 15.03], [-1.5, 10.26, 14.96], [-1.4, 10.21, 17.34], [-2.91, 8.77, 17.07], [-2.92, 11.7, 6.66], [-1.47, 13.16, 6.57], [-1.46, 13.16, 8.73], [-2.92, 11.69, 8.73], [-2.92, 11.69, 10.81], [-1.46, 13.16, 10.81], [-1.48, 13.16, 12.91], [-2.93, 11.7, 12.86], [-2.93, 11.7, 15.1], [-1.48, 13.17, 14.99], [-1.41, 13.1, 17.26], [-2.94, 11.69, 17.1], [-0.0, 0.0, 6.66], [-4.39, 10.23, 6.57], [-4.39, 10.23, 8.73], [5.85, 8.77, 8.73], [0.0, 0.0, 10.81], [-4.39, 10.23, 10.81], [-4.39, 10.24, 12.91], [-5.85, 8.77, 12.87], [-5.84, 8.77, 15.07], [-4.39, 10.24, 15.01], [-4.42, 10.23, 17.2], [-5.84, 8.77, 17.07], [-0.0, 2.93, 6.66], [1.46, 4.39, 6.57], [1.46, 4.38, 8.73], [-0.0, 2.92, 8.73], [-0.0, 2.92, 10.81], [1.46, 4.39, 10.81], [1.48, 4.38, 12.91], [0.01, 2.92, 12.88], [0.01, 2.92, 15.04], [1.48, 4.36, 14.99], [1.41, 4.44, 17.26], [-0.06, 2.95, 17.07], [-0.0, 5.85, 6.66], [1.46, 7.31, 6.57], [1.46, 7.31, 8.73], [-0.0, 5.85, 8.73], [-0.0, 5.85, 10.81], [1.46, 7.31, 10.81], [1.49, 7.29, 12.91], [0.01, 5.85, 12.88], [0.06, 5.83, 14.97], [1.51, 7.28, 14.96], [1.4, 7.32, 17.35], [-0.01, 5.83, 16.89], [-0.0, 8.77, 6.66], [1.46, 10.23, 6.57], [1.46, 10.23, 8.73], [-0.0, 8.77, 8.73], [-0.0, 8.77, 10.81], [1.46, 10.23, 10.81], [1.46, 10.22, 12.9], [0.0, 8.77, 12.86], [0.0, 8.77, 14.93], [1.47, 10.2, 14.89], [1.49, 10.25, 16.96], [0.0, 8.77, 16.81], [-0.0, 11.7, 6.66], [1.46, 13.16, 6.57], [1.46, 13.16, 8.73], [-0.0, 11.69, 8.73], [-0.0, 11.69, 10.81], [1.46, 13.16, 10.81], [1.44, 13.16, 12.9], [-0.01, 11.69, 12.88], [-0.05, 11.71, 14.97], [1.44, 13.18, 14.91], [1.49, 13.12, 17.06], [0.02, 11.71, 16.89], [-0.0, 14.62, 6.66], [-4.39, 7.31, 6.57], [-4.39, 7.31, 8.73], [-0.0, 14.62, 8.73], [-0.0, 14.62, 10.81], [-4.39, 7.31, 10.81], [-4.4, 7.33, 12.91], [-0.01, 14.62, 12.88], [-0.0, 14.62, 15.04], [-4.41, 7.34, 14.97], [-4.32, 7.27, 17.18], [0.06, 14.59, 17.07], [2.92, 5.85, 6.66], [4.38, 7.31, 6.57], [4.38, 7.31, 8.73], [2.92, 5.85, 8.73], [2.92, 5.85, 10.81], [4.39, 7.31, 10.81], [4.39, 7.3, 12.91], [2.93, 5.84, 12.86], [2.94, 5.84, 15.1], [4.39, 7.3, 15.01], [4.42, 7.31, 17.19], [2.95, 5.85, 17.1], [2.92, 8.77, 6.66], [4.38, 10.23, 6.57], [4.38, 10.23, 8.73], [2.92, 8.77, 8.73], [2.92, 8.77, 10.81], [4.39, 10.23, 10.81], [4.4, 10.21, 12.91], [2.93, 8.76, 12.87], [2.94, 8.72, 15.03], [4.41, 10.19, 14.97], [4.33, 10.27, 17.18], [2.92, 8.76, 17.07], [2.92, 11.7, 6.66], [-1.47, 4.39, 6.57], [-1.46, 4.38, 8.73], [2.92, 11.69, 8.73], [2.92, 11.69, 10.81], [-1.46, 4.39, 10.81], [-1.44, 4.38, 12.9], [2.93, 11.69, 12.87], [2.94, 11.68, 14.91], [-1.44, 4.36, 14.91], [-1.48, 4.41, 17.06], [2.91, 11.66, 16.79], [-0.52, 13.55, 31.45], [2.49, 6.89, 31.45], [1.98, 13.9, 31.83], [-1.96, 3.62, 31.83], [-0.96, 16.07, 30.66], [1.96, 11.69, 30.15], [2.94, 8.76, 29.39], [0.98, 14.61, 29.38], [-1.94, 14.61, 28.62], [-2.91, 4.38, 28.23], [3.31, 10.68, 27.03], [0.61, 12.69, 27.03], [3.9, 8.03, 27.03], [0.01, 15.34, 27.03], [-2.91, 4.38, 25.83], [-1.94, 14.61, 25.41], [0.98, 14.61, 24.67], [2.93, 8.76, 24.67], [2.0, 11.69, 23.97], [4.88, 7.32, 23.48], [-0.6, 13.63, 22.33], [2.52, 6.88, 22.37], [1.92, 13.89, 22.26], [-1.91, 3.63, 22.26], [4.79, 7.31, 21.09], [1.94, 11.62, 20.81], [2.93, 8.81, 19.63], [0.7, 14.61, 19.62], [3.49, 5.93, 19.35], [-2.92, 4.38, 19.12], [-2.47, 10.63, 31.45], [0.54, 3.97, 31.45], [0.03, 10.98, 31.83], [1.93, 9.47, 31.83], [-2.91, 13.14, 30.66], [0.01, 8.76, 30.15], [0.99, 5.84, 29.39], [-0.97, 11.69, 29.38], [-3.89, 11.68, 28.62], [0.98, 10.22, 28.23], [1.36, 7.76, 27.03], [-1.34, 9.76, 27.03], [1.96, 5.11, 27.03], [-1.94, 12.42, 27.03], [0.98, 10.22, 25.83], [-3.89, 11.68, 25.41], [-0.96, 11.69, 24.67], [0.99, 5.84, 24.67], [0.01, 8.76, 24.01], [-2.91, 13.15, 23.55], [-2.5, 10.65, 22.37], [0.62, 3.9, 22.34], [0.02, 11.02, 22.41], [2.06, 9.48, 22.34], [-2.91, 13.15, 21.22], [0.01, 8.76, 21.14], [0.89, 5.73, 20.06], [-0.87, 11.8, 20.05], [-3.48, 11.61, 19.35], [0.67, 9.99, 19.2], [-4.42, 7.71, 31.45], [4.44, 9.82, 31.45], [-1.92, 8.05, 31.83], [-0.01, 6.55, 31.83], [-4.86, 10.22, 30.66], [-1.94, 5.84, 30.15], [-0.96, 2.91, 29.39], [-2.92, 8.76, 29.38], [-5.84, 8.76, 28.62], [-0.96, 7.3, 28.23], [-0.59, 4.84, 27.03], [-3.29, 6.84, 27.03], [0.01, 2.18, 27.03], [-3.89, 9.5, 27.03], [-0.96, 7.3, 25.83], [-5.84, 8.76, 25.41], [-2.91, 8.76, 24.67], [-0.96, 2.92, 24.67], [-1.98, 5.83, 23.97], [-4.86, 10.2, 23.49], [-4.53, 7.73, 22.25], [4.55, 9.79, 22.25], [-2.04, 8.05, 22.34], [-0.0, 6.51, 22.42], [-4.78, 10.21, 21.09], [-1.92, 5.9, 20.82], [-0.68, 2.93, 19.63], [-2.91, 8.72, 19.62], [-5.84, 8.77, 19.32], [-0.67, 7.52, 19.2]], "relaxed_positions_A": [[-2.92, 5.85, 6.66], [-1.47, 7.31, 6.57], [-1.46, 7.31, 8.73], [-2.92, 5.85, 8.73], [-2.92, 5.85, 10.81], [-1.46, 7.31, 10.81], [-1.47, 7.33, 12.91], [-2.93, 5.85, 12.88], [-2.93, 5.85, 14.95], [-1.47, 7.35, 14.91], [-1.48, 7.32, 17.01], [-2.9, 5.89, 16.83], [-2.92, 8.77, 6.66], [-1.47, 10.23, 6.57], [-1.46, 10.23, 8.73], [-2.92, 8.77, 8.73], [-2.92, 8.77, 10.81], [-1.46, 10.23, 10.81], [-1.5, 10.25, 12.91], [-2.93, 8.78, 12.87], [-2.93, 8.83, 15.08], [-1.52, 10.26, 14.98], [-1.36, 10.24, 17.46], [-2.9, 8.78, 17.12], [-2.92, 11.7, 6.66], [-1.47, 13.16, 6.57], [-1.46, 13.16, 8.73], [-2.92, 11.69, 8.73], [-2.92, 11.69, 10.81], [-1.46, 13.16, 10.81], [-1.49, 13.17, 12.92], [-2.93, 11.7, 12.85], [-2.93, 11.71, 15.19], [-1.49, 13.19, 15.02], [-1.39, 13.09, 17.39], [-2.95, 11.69, 17.17], [-0.0, 0.0, 6.66], [-4.39, 10.23, 6.57], [-4.39, 10.23, 8.73], [5.85, 8.77, 8.73], [0.0, 0.0, 10.81], [-4.39, 10.23, 10.81], [-4.39, 10.24, 12.92], [-5.85, 8.77, 12.87], [-5.85, 8.77, 15.12], [-4.4, 10.24, 15.05], [-4.42, 10.23, 17.31], [-5.85, 8.77, 17.14], [-0.0, 2.93, 6.66], [1.46, 4.39, 6.57], [1.46, 4.38, 8.73], [-0.0, 2.92, 8.73], [0.0, 2.92, 10.81], [1.46, 4.39, 10.81], [1.49, 4.37, 12.92], [0.0, 2.92, 12.88], [0.01, 2.92, 15.1], [1.49, 4.35, 15.02], [1.4, 4.45, 17.39], [-0.06, 2.94, 17.14], [-0.0, 5.85, 6.66], [1.46, 7.31, 6.57], [1.46, 7.31, 8.73], [-0.0, 5.85, 8.73], [0.0, 5.85, 10.81], [1.46, 7.31, 10.81], [1.5, 7.29, 12.91], [0.01, 5.84, 12.89], [0.07, 5.83, 14.99], [1.52, 7.28, 14.98], [1.36, 7.29, 17.47], [-0.01, 5.84, 16.88], [-0.0, 8.77, 6.66], [1.46, 10.23, 6.57], [1.46, 10.23, 8.73], [-0.0, 8.77, 8.73], [0.0, 8.77, 10.81], [1.46, 10.23, 10.81], [1.47, 10.21, 12.91], [0.0, 8.77, 12.87], [0.0, 8.77, 14.97], [1.47, 10.19, 14.91], [1.49, 10.22, 17.01], [0.0, 8.77, 16.84], [-0.0, 11.7, 6.66], [1.46, 13.16, 6.57], [1.46, 13.16, 8.73], [-0.0, 11.69, 8.73], [0.0, 11.69, 10.81], [1.46, 13.16, 10.81], [1.44, 13.17, 12.91], [-0.01, 11.7, 12.89], [-0.07, 11.71, 14.99], [1.44, 13.19, 14.94], [1.49, 13.13, 17.16], [0.02, 11.7, 16.88], [-0.0, 14.62, 6.66], [-4.39, 7.31, 6.57], [-4.39, 7.31, 8.73], [-0.0, 14.62, 8.73], [0.0, 14.62, 10.81], [-4.39, 7.31, 10.81], [-4.41, 7.34, 12.92], [-0.0, 14.62, 12.88], [-0.01, 14.62, 15.1], [-4.42, 7.35, 15.0], [-4.32, 7.26, 17.25], [0.06, 14.59, 17.14], [2.92, 5.85, 6.66], [4.38, 7.31, 6.57], [4.38, 7.31, 8.73], [2.92, 5.85, 8.73], [2.92, 5.85, 10.81], [4.39, 7.31, 10.81], [4.39, 7.3, 12.92], [2.93, 5.84, 12.85], [2.93, 5.83, 15.19], [4.4, 7.3, 15.05], [4.42, 7.31, 17.31], [2.95, 5.85, 17.17], [2.92, 8.77, 6.66], [4.38, 10.23, 6.57], [4.38, 10.23, 8.73], [2.92, 8.77, 8.73], [2.92, 8.77, 10.81], [4.39, 10.23, 10.81], [4.41, 10.2, 12.92], [2.93, 8.76, 12.87], [2.94, 8.71, 15.08], [4.42, 10.19, 15.0], [4.32, 10.28, 17.25], [2.91, 8.76, 17.12], [2.92, 11.7, 6.66], [-1.47, 4.39, 6.57], [-1.46, 4.38, 8.73], [2.92, 11.69, 8.73], [2.92, 11.69, 10.81], [-1.46, 4.39, 10.81], [-1.44, 4.37, 12.91], [2.93, 11.69, 12.88], [2.93, 11.69, 14.95], [-1.44, 4.35, 14.94], [-1.49, 4.41, 17.16], [2.91, 11.65, 16.83], [-0.53, 13.56, 31.58], [2.48, 6.9, 31.58], [1.97, 13.9, 31.97], [-1.97, 3.63, 31.96], [-0.97, 16.07, 30.79], [1.95, 11.69, 30.29], [2.93, 8.77, 29.52], [0.97, 14.61, 29.52], [-1.95, 14.61, 28.76], [-2.92, 4.38, 28.37], [3.3, 10.69, 27.17], [0.6, 12.69, 27.17], [3.9, 8.03, 27.17], [0.0, 15.35, 27.17], [-2.92, 4.38, 25.97], [-1.95, 14.61, 25.55], [0.98, 14.61, 24.81], [2.93, 8.77, 24.81], [1.99, 11.7, 24.09], [4.88, 7.33, 23.61], [-0.62, 13.66, 22.46], [2.52, 6.87, 22.51], [1.91, 13.91, 22.38], [-1.9, 3.62, 22.37], [4.78, 7.32, 21.18], [1.93, 11.66, 20.96], [2.88, 8.81, 19.79], [0.73, 14.61, 19.73], [3.46, 5.93, 19.41], [-2.92, 4.38, 19.22], [-2.48, 10.63, 31.58], [0.53, 3.97, 31.58], [0.03, 10.98, 31.97], [1.93, 9.48, 31.96], [-2.92, 13.15, 30.79], [0.0, 8.77, 30.29], [0.98, 5.84, 29.52], [-0.98, 11.69, 29.52], [-3.9, 11.69, 28.76], [0.98, 10.23, 28.37], [1.35, 7.76, 27.17], [-1.35, 9.77, 27.17], [1.95, 5.11, 27.17], [-1.94, 12.42, 27.17], [0.98, 10.23, 25.97], [-3.9, 11.69, 25.55], [-0.97, 11.69, 24.81], [0.98, 5.84, 24.81], [0.0, 8.77, 24.12], [-2.92, 13.15, 23.67], [-2.52, 10.67, 22.51], [0.62, 3.88, 22.45], [0.01, 11.01, 22.53], [2.04, 9.47, 22.45], [-2.92, 13.15, 21.32], [0.0, 8.77, 21.18], [0.9, 5.73, 20.18], [-0.9, 11.8, 20.18], [-3.45, 11.61, 19.41], [0.71, 10.11, 19.27], [-4.43, 7.71, 31.58], [4.43, 9.82, 31.58], [-1.92, 8.06, 31.97], [-0.02, 6.55, 31.96], [-4.87, 10.23, 30.79], [-1.95, 5.84, 30.29], [-0.97, 2.92, 29.52], [-2.92, 8.77, 29.52], [-5.85, 8.77, 28.76], [-0.97, 7.31, 28.37], [-0.6, 4.84, 27.17], [-3.3, 6.84, 27.17], [-0.0, 2.19, 27.17], [-3.89, 9.5, 27.17], [-0.97, 7.3, 25.97], [-5.84, 8.77, 25.55], [-2.92, 8.77, 24.81], [-0.97, 2.92, 24.81], [-1.98, 5.84, 24.09], [-4.87, 10.21, 23.61], [-4.53, 7.76, 22.37], [4.54, 9.77, 22.37], [-2.03, 8.06, 22.45], [-0.0, 6.53, 22.53], [-4.78, 10.22, 21.18], [-1.93, 5.88, 20.96], [-0.72, 2.92, 19.73], [-2.87, 8.72, 19.79], [-5.85, 8.77, 19.4], [-0.7, 7.42, 19.27]], "largest_force_eV_per_A": 0.065}, "run_times": ["structure search with the learned potential PET-MAD and D3 (234 atoms): 490 s on 16 vCPUs (AMD EPYC).", "r²SCAN+rVV10 relaxation of a slab in our DFT code, 7 runs (90 to 234 atoms): 102 to 915 s each on 16 vCPUs (AMD EPYC, Intel Xeon).", "r²SCAN+rVV10 single point of a slab in our DFT code, 3 runs (234 atoms): 226 to 239 s each on 60 vCPUs (AMD EPYC, Intel Xeon).", "r²SCAN+rVV10 single point of a slab in our DFT code, 4 runs (90 to 144 atoms): 107 to 157 s each on 16 vCPUs (AMD EPYC)."]}